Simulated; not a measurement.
{"formula": "Sr4Zr3TiO12", "space_group": "P-1", "property": "point defect", "of": {"defect": "Sr vacancy", "site": ["Sr", "2i", 0.0022, 0.4805, 0.7416]}, "method": {"name": "r²SCAN supercell at one k-point, searched from several starting structures in PBEsol, corrected for its size, and set against HSE06's band edges", "program": "VASP 6.6.1, with our DFT code for the band edges and the permittivity, and pydefect 0.10.1 for the correction", "known_error": "This sort of defect wasn't checked systematically, but donors' levels deeper than 0.1 eV were 0.4 eV from measured ones on average, and anion vacancies' 0.6 eV; formation energies were 0.5 eV off for Schottky and Frenkel pairs, nearly all in halides, and a like calculation of neutral oxygen vacancies was 0.8 eV off."}, "notes": ["The remaining notes are on the crystal's structure and ground state.", "In a wide-gap oxide of Ti, V, Nb, Ta, Mo or W, the gap in r²SCAN is typically 0 to 15% below the measured edge of absorption, by our tests."], "caution": "Some of these results are doubtful; see the notes after them.", "values": {"host_band_gap_eV": 4.24, "stable_charges": [2, 0, -2], "further_charges_may_be_stable": true, "transition_levels": [{"charges": "+2/0", "above_valence_band_eV": 0.51, "below_conduction_band_eV": 3.72}, {"charges": "0/-2", "above_valence_band_eV": 0.93, "below_conduction_band_eV": 3.31}], "formation_energy_with_fermi_level_at_valence_band_top_eV": {"+2": 2.57, "+1": 3.17, "0": 3.6, "-2": 5.46}, "formation_energy_with_fermi_level_in_mid_gap_eV": 1.23, "growth_for_these_energies": {"favours_the_defect": "most", "chemical_potentials_from_elements_at_0_K_eV": {"Sr": -5.61}, "in_equilibrium_with": ["the phases into which the crystal would decompose, in its place", "O₂ gas at 1000 K and 1 bar", "solid SrZrO₃ from the Materials Project", "solid Sr₂Zr₇O₁₆ from the Materials Project"]}, "opposite_growth": {"chemical_potentials_from_elements_at_0_K_eV": {"Sr": -0.82}, "in_equilibrium_with": ["the phases into which the crystal would decompose, in its place", "solid SrTiO₃ from the Materials Project", "solid Ti₂O from the Materials Project", "solid Sr₄Ti₃O₁₀ from the Materials Project"], "adds_to_formation_energy_eV": 4.78}}, "structure": {"cell": {"a": 5.736, "b": 5.742, "c": 8.138, "alpha": 89.94, "beta": 89.97, "gamma": 89.94}, "sites": [["Sr", "2i", 0.0022, 0.4805, 0.7416], ["Sr", "2i", 0.4975, 0.9778, 0.7421], ["Zr", "1a", 0, 0, 0], ["Zr", "1b", 0, 0, 0.5], ["Zr", "1e", 0.5, 0.5, 0], ["Ti", "1h", 0.5, 0.5, 0.5], ["O", "2i", 0.0636, 0.9849, 0.2511], ["O", "2i", 0.2023, 0.7017, 0.9663], ["O", "2i", 0.2417, 0.7264, 0.5309], ["O", "2i", 0.2735, 0.241, 0.5287], ["O", "2i", 0.2985, 0.2022, 0.9694], ["O", "2i", 0.4424, 0.4916, 0.2592]], "relaxed_in": "r²SCAN", "starting_structure": "a calculated one from the Materials Project"}, "ground_state": {"method": "r²SCAN", "program": "our DFT code", "energy_above_hull_meV_per_atom": 14, "magnetic_order": "none"}, "notes_on_the_results": {"notes": ["Charges from +2 to −2 were calculated, in a supercell of 80 atoms whose images lie 11.5 Å apart. There, at one mean-value k-point, away from Γ, VASP relaxed 53 defect structures with PBEsol, and then, with r²SCAN, the best at each charge that the defect held. A relaxation stops, often at its first step in the second functional, once it is predicted to gain under 4 meV more in the first or 8 meV in the second, and that gain is counted. One that runs out of steps may have up to 50 meV left. The size correction (after Kumagai and Oba) uses a static permittivity of 65 to over 200 by axis. Of two sites it is on the one that is lowest at a charge of −2, by 0.05 eV in PBEsol. Its other charges were started only there, and on another site its levels may differ.", "Aligned by the mean electrostatic potential, HSE06's valence-band top lies 0.73 eV below r²SCAN's, and its conduction-band bottom 0.40 eV above r²SCAN's, whose gap is 3.11 eV with the supercell's settings. Unless it is said below, a deep level stays put while those edges move, so its depth changes by that edge's shift.", "The level (+2/0) takes more than one electron at once, but there the charge +1 lies 0.09 eV higher, so near that a negative U isn't shown. The level (0/−2) takes more than one electron at once, but there the charge −1 lies 0.08 eV higher with its hole self-trapped (and its self-interaction taken out), so near that a negative U isn't shown.", "At a charge of −2, its 8 nearest O (at first 2.51 to 2.98 Å away) move about 0.15 Å outwards. At a charge of 0, one O atom nearby moves 2.2 Å, and then has 1 O at 1.50 Å. At a charge of +2, one O atom nearby moves 2.2 Å, and then has 1 O at 1.50 Å, and 4 atoms have between them formed 2 O–O bonds of 1.51 Å.", "These energies put the crystal 14 meV per atom above its competing phases of other formulas, which is within the functional's error, so it is taken as level with them, which narrows the chemical potentials' range or fixes them.", "The following capture's numbers are only for information, and aren't settled, since one of its two states is never stable. At a charge of −1 the defect can capture an electron from the conduction-band bottom, which frees 3.39 eV. The atoms then move, by 3.2 amu^½ Å in mass-weighted distance, and give 1.27 eV to phonons, so the emission peaks at 2.12 eV. Of that relaxation, 0.38 eV is the correction for the cell's size, mostly for the ions' polarisation beyond it. The motion and its forces are only those within the cell. By the forces that set off that motion, the phonons' mean energy is 53 meV, and so the Huang–Rhys factor is 24. That makes the band 0.61 eV wide at half its height in the cold, and 0.70 eV at 300 K. The two states' parabolas cross 0.88 eV up, which is the classical barrier to capture without light. Any error in HSE06's gap passes into these energies. This capture is at the level (−1/−2), 0.85 eV above the valence-band top and 3.39 eV below the conduction-band bottom. That isn't among the levels above, since the state at a charge of −1 misses being stable by 0.08 eV where it comes nearest. In that state the hole traps itself. 75% of its orbital is on one O, with 6% on another O nearby. The first O's 2 bonds to Zr, of 2.03 Å, lengthen by 0.16 Å, and its 3 bonds to Sr, of 2.77 to 3.24 Å, change by between −0.13 and +0.19 Å. The O moves 0.19 Å relative to those neighbours.", "At a charge of 0 at least one starting structure didn't settle, or rearranged the whole cell, and is left out. At a charge of 0 or above, the vacancy's holes can bond the anions around it in many ways. So further starting structures brought those anions together, or moved one towards the empty site. The most promising new structures, if any, were also relaxed in r²SCAN, and count where it finds them clearly lower. A still lower one isn't ruled out.", "With the Fermi level at the valence-band top, Zr on Sr's site and a distant vacancy of Zr together cost 4.0 eV less, so there this vacancy may turn into such a pair.", "With the Fermi level at the valence-band top, the formation energy is 4.61 eV at a charge of −1. By these runs that charge is never stable.", "O₂ is taken as no richer than at 1000 K and 1 bar, and all else is at 0 K. With the Fermi level less than 1.51 eV below the conduction-band bottom its energy is below zero, so it would form until it had pushed the Fermi level back.", "The level (+2/0) lies inside r²SCAN's own valence band, and would leave the gap if it moved with that edge to HSE06's. By this method, the last hole at a charge of +2 is bound hardly more deeply, if at all, than one that traps itself in the perfect crystal, which gains 0.68 eV with its self-interaction avoided. So it may belong or pass to the host, and that charge may not be stable. Only the nearest neighbours are listed, so longer bonds may be left out. In such a compound of Ti, HSE06's gap may be too wide as well as too narrow, and the levels' depths err with it. The edges' error also passes into the formation energies of charged states, and of those with a shallow or localised carrier."]}, "run_times": {"this_property": ["Our DFT code, r²SCAN single point (20 atoms, 36 k-points): 22 s on 4 vCPUs (Intel Xeon Platinum 8488C).", "Our DFT code, HSE06 single point (20 atoms, 24 k-points): 62 s on 16 vCPUs (AMD EPYC).", "Our DFT code, r²SCAN single point with band energies (20 atoms, 64 k-points, bands at 4 k-points): 23 s on 4 vCPUs (Intel Xeon Platinum 8488C).", "Our DFT code, r²SCAN DFPT Γ-point phonons, permittivity and Born charges with their ground state (20 atoms, 36 k-points, further k-points of its own for the field's response): 3.0 min on 4 vCPUs (Intel Xeon 6975P-C).", "Our DFT code, r²SCAN DFPT Γ-point phonons with their ground state (20 atoms, 150 k-points): 2.1 min on 16 vCPUs (AMD EPYC).", "pydefect, finite-size charge corrections, 43 runs: 2 to 6 s each on 4 vCPUs, summing to 1.9 min.", "Its runs, timed or not, include those on the perfect crystal, and any on an element, but not those behind its hull of competing phases."]}}